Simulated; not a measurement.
{"material": "amorphous SiO₂/largely crystalline HfO₂ with an oxide layer of 75% Ti and 25% Pr", "family": "dipole layers between amorphous silica and largely crystalline hafnia", "design": {"dopant": "Ti", "codopant": "Pr", "share": 25}, "added_cations_1e14_per_cm2": {"Pr": 1.81, "Ti": 5.44}, "method": "Learned potentials made this structure. NEP89 quenched the two films, and PET-MAD relaxed them, and then, with every mass set to 25 u, melted the middle of the stack at 5000 K, held it at 3200 K for 4.5 ps, cooled it to 1400 K in 9 ps and then to 100 K, and relaxed it. r²SCAN in our DFT code at 500 eV (PAW, Γ point, dipole correction) then relaxed it for up to 12 steps, towards 0.12 eV/Å. Atoms tagged 0 stayed where the potentials put them, and those tagged 2 moved as one body. The undoped stacks' and crystalline oxides' values were calculated beforehand in our DFT code, with the same PAW files. A threshold shift is the vacuum step of a blank, which is the same stack with a layer of HfO₂, less this stack's. The learned potential is poor for open 4f shells, so it melted La in place of Pr, and only the DFT relaxation tells the two apart. There Pr is trivalent, with its 4f electrons held in the core, so their levels are left out of the gap.", "check_against_measurements": "This method missed its check: for six elements, differences between mean shifts were 0.32 V off, where 0.25 was allowed and predicting no change gives 0.44. That supports a large change's direction, and not its size. The other quantities are unchecked. No measured shift was compared for Pr. Measured with Ti alone, in other stacks: about +0.25 V for 1 nm of its oxide (Maeng et al., Applied Physics Letters 96, 082905, 2010).", "limits": "There is no silicon channel, gate metal or fixed charge, and the layer was put at the interface by hand. The potentials have no explicit long-range electrostatics. PET-MAD's energies favour large dipoles more than r²SCAN's do, so it probably exaggerates differences between layers. The slab's free faces can set its gap. The melt's height is fixed by an assumed volume for each oxide, which the added thickness mostly repeats.", "note": "This is one small glass. Its step scatters from glass to glass by 0.6 to 1.2 V, depending on the layer, so only the mean of many is a prediction. A state's shares are as our DFT code divides it among the atoms, and another division would give other shares.", "caution": "Some of these results are doubtful; see the notes after them.", "zero_of_the_shifts": "The blank only adds HfO₂ to HfO₂, which should shift nothing, yet its vacuum step lies 0.26 ± 0.05 V from that of the stack with no layer, for an unknown cause. So the zero of these shifts is unsure by about that much, and those from the blank were mostly more negative than the measured ones. This layer's mean shift is negative from the blank and positive from the stack with no layer, so the calculation doesn't show which way it moves a threshold.", "threshold_shift_of_all_cells_V": {"mean": -0.144, "standard_error": 0.068, "cells": 127, "mean_from_the_stack_with_no_layer": 0.122}, "r2SCAN": {"vacuum_step_hafnia_less_silica_eV": -1.286, "slab_gap_eV": 3.447, "highest_filled_state_shares": {"O": 0.95, "Si": 0.0, "Hf": 0.05, "Ti": 0.0, "Pr": 0.0}, "lowest_empty_state_shares": {"O": 0.2, "Si": 0.0, "Hf": 0.02, "Ti": 0.77, "Pr": 0.01}, "threshold_shift_V": 0.538, "largest_force_left_eV_per_angstrom": 0.106, "dopants": {"Pr": {"effective_coordination_number": 4.71, "oxygen_bond_angstrom": 2.401, "share_of_its_oxygens_on_Si": 0.6, "share_of_its_oxygens_on_Hf": 0.1}, "Ti": {"effective_coordination_number": 4.09, "oxygen_bond_angstrom": 1.858, "share_of_its_oxygens_on_Si": 0.12, "share_of_its_oxygens_on_Hf": 0.75}}, "Si_O_Si_bridges": 44, "oxygens_on_one_Si": 8, "O_O_bonds": 0}, "structure_from_the_learned_potentials": {"cell_angstrom": [10.5, 10.5, 29.0], "elements": "O Si Si O Si Si O O O O O O O O Si Si O Si O O Si O Si O O O O O O O O O Si Si Si Si O Si O O O O O O O O O Si Si Si O O Si O Si Si Si O O Si O Si O O O O O O O O Si O O O O Hf O Hf Hf O O Hf O O Hf O O O O O O O O O Hf O O O O Hf Hf O Hf Hf Hf O O Hf O Hf O O Hf Hf Hf O Hf O Hf Hf O Hf O O O O O O O O O O O O Hf O O Hf O O Hf Hf O O O O Ti Ti O O Pr Ti O O O Ti Pr O O O O O Ti O Ti O O", "tags": "00111101010010011110101010000111100000111001111110000100010111100000100121211221211121122222111212121221122221222221121211111112212111122221121211111111111111111111111", "positions_angstrom": [[3.792, 8.636, 7.692], [7.759, 6.128, 5.958], [9.767, 1.131, 9.487], [4.941, 9.89, 12.175], [0.004, 8.726, 8.964], [1.019, 7.817, 11.652], [2.529, 9.743, 5.762], [3.829, 5.358, 9.872], [0.84, 8.974, 7.566], [9.601, 7.368, 9.028], [9.82, 1.981, 8.094], [0.315, 0.647, 6.074], [1.023, 8.596, 10.206], [5.934, 2.507, 5.668], [5.158, 8.145, 8.433], [6.484, 10.458, 11.77], [7.612, 3.734, 11.829], [3.206, 1.01, 9.138], [2.026, 1.538, 12.675], [5.305, 6.587, 8.05], [10.479, 3.743, 13.02], [7.894, 6.068, 7.57], [3.261, 6.07, 11.235], [7.062, 10.428, 5.622], [6.412, 3.198, 9.622], [6.581, 5.103, 5.51], [7.075, 1.338, 7.82], [5.059, 8.904, 5.385], [7.426, 7.683, 5.55], [5.392, 8.585, 9.935], [3.313, 10.172, 10.092], [6.223, 0.636, 10.305], [7.226, 4.408, 10.378], [0.003, 4.905, 6.097], [1.467, 10.311, 6.847], [2.9, 5.617, 5.892], [6.392, 8.9, 7.69], [5.436, 4.038, 5.976], [3.739, 5.212, 12.51], [3.682, 7.657, 11.363], [8.628, 1.703, 10.504], [0.161, 3.307, 5.944], [8.515, 2.015, 5.771], [6.56, 5.803, 10.759], [1.797, 8.853, 12.696], [0.558, 1.166, 10.485], [2.802, 2.25, 10.142], [8.184, 2.248, 11.984], [6.098, 1.679, 9.066], [7.073, 1.446, 6.202], [10.377, 5.223, 7.696], [4.625, 1.343, 8.4], [3.629, 8.592, 6.056], [8.681, 4.831, 9.696], [6.535, 8.962, 6.051], [9.963, 1.967, 6.474], [4.356, 5.309, 8.315], [9.591, 5.072, 13.387], [9.2, 5.596, 5.376], [1.602, 2.18, 11.258], [0.791, 3.581, 11.586], [4.219, 9.104, 10.916], [9.556, 10.049, 9.161], [1.372, 5.433, 5.424], [4.016, 4.548, 5.304], [2.956, 5.472, 7.517], [5.168, 4.098, 7.591], [2.117, 0.875, 7.921], [9.484, 2.36, 12.966], [3.246, 7.139, 5.484], [9.157, 5.873, 8.549], [7.535, 9.267, 11.946], [4.303, 7.405, 23.696], [9.122, 1.503, 18.662], [0.805, 10.219, 23.651], [7.97, 2.841, 17.414], [6.279, 3.97, 17.959], [0.805, 3.599, 22.161], [4.305, 8.851, 22.174], [10.0, 7.831, 12.224], [6.057, 5.014, 21.679], [2.52, 4.776, 19.52], [7.839, 9.108, 20.043], [1.136, 1.934, 16.384], [4.304, 3.598, 22.163], [5.164, 1.958, 16.767], [1.456, 0.013, 14.678], [6.056, 10.264, 21.689], [0.804, 4.965, 23.636], [7.802, 10.218, 23.65], [7.807, 4.966, 23.636], [2.555, 5.013, 21.68], [3.905, 0.772, 14.68], [9.373, 9.275, 17.72], [2.46, 9.688, 19.298], [7.802, 2.161, 23.692], [3.682, 8.854, 15.412], [7.802, 7.406, 23.694], [3.521, 10.466, 17.855], [6.053, 6.261, 23.266], [4.405, 3.763, 17.038], [4.302, 2.159, 23.694], [0.805, 8.853, 22.176], [0.722, 2.349, 18.211], [2.217, 2.095, 14.751], [2.555, 2.484, 21.878], [9.555, 7.738, 21.884], [7.804, 8.852, 22.175], [9.553, 10.265, 21.694], [6.067, 8.587, 19.125], [6.053, 7.738, 21.883], [2.554, 10.265, 21.691], [9.554, 6.26, 23.266], [9.553, 1.017, 23.275], [2.554, 6.26, 23.266], [9.728, 3.804, 17.944], [9.647, 4.99, 19.582], [0.804, 2.161, 23.69], [9.514, 10.243, 19.537], [6.054, 1.014, 23.273], [0.566, 8.828, 19.929], [3.394, 7.225, 16.781], [9.127, 9.463, 14.992], [6.549, 10.074, 17.808], [1.043, 0.68, 19.25], [5.402, 6.985, 13.825], [6.166, 6.564, 19.339], [9.553, 2.486, 21.88], [4.308, 10.217, 23.648], [5.097, 5.66, 15.937], [4.305, 4.964, 23.636], [4.271, 8.907, 19.997], [0.824, 3.628, 20.032], [0.945, 6.038, 19.163], [10.491, 7.519, 18.014], [9.555, 5.013, 21.678], [6.052, 2.485, 21.88], [7.803, 3.6, 22.161], [2.555, 7.739, 21.884], [4.42, 4.088, 20.04], [4.914, 10.482, 16.476], [2.554, 1.016, 23.274], [2.018, 8.214, 17.854], [0.804, 7.405, 23.695], [2.64, 3.259, 18.138], [2.712, 6.399, 15.042], [6.122, 7.369, 15.395], [8.088, 9.992, 16.338], [8.943, 6.629, 18.849], [10.296, 6.43, 16.338], [7.701, 7.009, 12.345], [6.127, 4.861, 19.677], [7.807, 6.711, 14.936], [6.504, 9.241, 15.41], [3.609, 3.681, 15.141], [4.003, 5.461, 14.336], [10.105, 10.107, 13.202], [8.307, 4.095, 15.867], [0.981, 3.584, 14.235], [7.819, 4.024, 20.015], [7.137, 1.198, 12.645], [3.521, 5.635, 18.001], [9.178, 5.499, 15.239], [1.636, 6.325, 11.383], [2.935, 9.792, 14.051], [8.035, 1.271, 16.182], [5.22, 7.95, 17.25]]}, "structure_after_r2SCAN": {"cell_angstrom": [10.5, 10.5, 29.0], "elements": "O Si Si O Si Si O O O O O O O O Si Si O Si O O Si O Si O O O O O O O O O Si Si Si Si O Si O O O O O O O O O Si Si Si O O Si O Si Si Si O O Si O Si O O O O O O O O Si O O O O Hf O Hf Hf O O Hf O O Hf O O O O O O O O O Hf O O O O Hf Hf O Hf Hf Hf O O Hf O Hf O O Hf Hf Hf O Hf O Hf Hf O Hf O O O O O O O O O O O O Hf O O Hf O O Hf Hf O O O O Ti Ti O O Pr Ti O O O Ti Pr O O O O O Ti O Ti O O", "tags": "00111101010010011110101010000111100000111001111110000100010111100000100121211221211121122222111212121221122221222221121211111112212111122221121211111111111111111111111", "positions_angstrom": [[3.792, 8.636, 7.692], [7.759, 6.128, 5.958], [9.735, 1.101, 9.459], [4.98, 9.848, 12.156], [-0.003, 8.716, 8.946], [1.056, 7.779, 11.588], [2.529, 9.743, 5.762], [3.841, 5.319, 9.852], [0.84, 8.974, 7.566], [9.594, 7.364, 9.024], [9.82, 1.981, 8.094], [0.315, 0.647, 6.074], [1.048, 8.577, 10.155], [5.934, 2.507, 5.668], [5.158, 8.145, 8.433], [6.507, 10.44, 11.735], [7.606, 3.706, 11.817], [3.219, 0.98, 9.127], [1.946, 1.448, 12.595], [5.305, 6.587, 8.05], [10.52, 3.684, 12.924], [7.894, 6.068, 7.57], [3.295, 6.04, 11.204], [7.062, 10.428, 5.622], [6.41, 3.201, 9.615], [6.581, 5.103, 5.51], [7.075, 1.338, 7.82], [5.059, 8.904, 5.385], [7.426, 7.683, 5.55], [5.412, 8.581, 9.927], [3.325, 10.148, 10.089], [6.207, 0.633, 10.287], [7.23, 4.407, 10.377], [0.003, 4.905, 6.097], [1.467, 10.311, 6.847], [2.9, 5.617, 5.892], [6.392, 8.9, 7.69], [5.436, 4.038, 5.976], [3.795, 5.126, 12.42], [3.73, 7.617, 11.345], [8.609, 1.671, 10.481], [0.161, 3.307, 5.944], [8.515, 2.015, 5.771], [6.578, 5.802, 10.758], [1.863, 8.81, 12.603], [0.539, 1.103, 10.438], [2.806, 2.219, 10.119], [8.174, 2.221, 11.963], [6.095, 1.686, 9.062], [7.073, 1.446, 6.202], [10.377, 5.223, 7.696], [4.625, 1.343, 8.4], [3.629, 8.592, 6.056], [8.688, 4.821, 9.692], [6.535, 8.962, 6.051], [9.963, 1.967, 6.474], [4.356, 5.309, 8.315], [9.657, 5.031, 13.228], [9.2, 5.596, 5.376], [1.581, 2.13, 11.182], [0.809, 3.541, 11.486], [4.236, 9.079, 10.906], [9.526, 10.022, 9.134], [1.372, 5.433, 5.424], [4.016, 4.548, 5.304], [2.956, 5.472, 7.517], [5.168, 4.098, 7.591], [2.117, 0.875, 7.921], [9.515, 2.302, 12.896], [3.246, 7.139, 5.484], [9.157, 5.873, 8.549], [7.597, 9.282, 11.857], [4.5, 7.125, 23.502], [9.303, 1.302, 18.488], [1.003, 9.939, 23.458], [8.164, 2.717, 17.274], [6.452, 3.797, 17.75], [1.002, 3.319, 21.968], [4.503, 8.571, 21.98], [10.048, 7.836, 12.169], [6.254, 4.734, 21.486], [2.705, 4.576, 19.341], [8.04, 8.866, 19.861], [1.222, 1.793, 16.238], [4.501, 3.318, 21.97], [5.235, 1.807, 16.598], [1.521, -0.094, 14.599], [6.254, 9.984, 21.496], [1.001, 4.685, 23.442], [8.0, 9.939, 23.457], [8.004, 4.686, 23.443], [2.752, 4.733, 21.487], [3.954, 0.664, 14.535], [9.542, 9.086, 17.547], [2.644, 9.47, 19.154], [7.999, 1.881, 23.498], [3.802, 8.751, 15.346], [7.999, 7.126, 23.501], [3.701, 10.281, 17.741], [6.251, 5.981, 23.072], [4.557, 3.617, 16.868], [4.5, 1.879, 23.501], [1.002, 8.573, 21.983], [0.896, 2.142, 18.087], [2.277, 2.013, 14.625], [2.753, 2.204, 21.685], [9.752, 7.458, 21.691], [8.002, 8.572, 21.981], [9.751, 9.985, 21.501], [6.262, 8.377, 18.966], [6.251, 7.458, 21.69], [2.751, 9.985, 21.498], [9.751, 5.98, 23.073], [9.75, 0.738, 23.082], [2.751, 5.981, 23.072], [9.951, 3.617, 17.779], [9.843, 4.79, 19.403], [1.002, 1.881, 23.497], [9.701, 10.043, 19.362], [6.251, 0.734, 23.079], [0.737, 8.593, 19.75], [3.572, 7.07, 16.654], [9.218, 9.416, 14.821], [6.671, 9.901, 17.677], [1.212, 0.453, 19.104], [5.565, 6.889, 13.703], [6.363, 6.339, 19.174], [9.751, 2.206, 21.687], [4.506, 9.937, 23.454], [5.275, 5.478, 15.757], [4.503, 4.685, 23.443], [4.45, 8.632, 19.819], [1.019, 3.406, 19.86], [1.122, 5.836, 19.004], [10.664, 7.34, 17.866], [9.752, 4.733, 21.485], [6.25, 2.206, 21.686], [8.0, 3.32, 21.968], [2.752, 7.459, 21.69], [4.611, 3.84, 19.837], [5.062, 10.35, 16.34], [2.752, 0.736, 23.08], [2.19, 8.029, 17.7], [1.002, 7.125, 23.502], [2.799, 3.088, 17.954], [2.867, 6.27, 14.929], [6.291, 7.235, 15.283], [8.233, 9.874, 16.2], [9.116, 6.4, 18.637], [10.51, 6.319, 16.145], [7.769, 7.025, 12.308], [6.314, 4.631, 19.488], [7.981, 6.641, 14.817], [6.628, 9.115, 15.274], [3.697, 3.548, 15.001], [4.136, 5.309, 14.223], [10.271, 10.121, 13.041], [8.496, 4.0, 15.74], [1.02, 3.521, 14.144], [8.011, 3.768, 19.795], [7.116, 1.188, 12.625], [3.701, 5.466, 17.848], [9.346, 5.406, 15.098], [1.671, 6.291, 11.332], [3.007, 9.674, 14.007], [8.096, 1.158, 16.052], [5.429, 7.717, 17.096]]}, "notes_on_the_results": {"known_limit": "Where our DFT code holds a lanthanide's 4f shell in the core, it uses pslibrary's PAW files with an added f projector. That projector was set by agreement with VASP, so a repeat in VASP isn't wholly independent. "}, "run_times": ["melt and quench of 2 cells with the learned potential PET-MAD, 64 runs (167 atoms): 2,218 to 6,392 s each on 4 vCPUs (AMD EPYC, Intel Xeon).", "r²SCAN relaxation in our DFT code, 128 runs (167 atoms): 130 to 1,013 s each on 16 vCPUs (AMD EPYC, Intel Xeon).", "HSE06 single point in our DFT code, 4 runs (167 atoms): 500 to 757 s each on 16 vCPUs (AMD EPYC)."]}